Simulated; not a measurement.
{"formula": "In3SeF7", "space_group": "P3m1", "property": "relaxed structure and formation energy", "method": {"name": "r²SCAN+rVV10", "program": "dft", "known_error": "On layered crystals in our tests, it missed measured formation enthalpies by 0.08 eV per atom and volumes by 1.9% on average; but in 131 F-rich crystals, r²SCAN+rVV10, mostly without a U, made every volume smaller than the measured one, by 6% on average. Its competing phases and elements may have used any of our builds. Put on one zero, their energies agreed within 0.13 meV per atom in nine of ten, but about one magnetic run in fifty ended in another state."}, "notes": ["A learned potential took the relaxation's first steps, and DFT finished it. No distortion of lower symmetry was looked for, except any that an order of spins or orbitals brings, so the crystal may be unstable against one.", "The hull is built from a list of measured and predicted phases of these elements, in the same method. Most of those were relaxed by a learned potential and then loosely by DFT, which in a few left the potential's cell as it was.", "A label such as F1 counts that element's sites, in the structure's order.", "The formation energy is relative to fcc In, trigonal Se and F₂ molecules.", "Our list of phases has no other structure of this formula, so none was compared.", "The gap of a halide in r²SCAN+rVV10 is typically 25 to 35% too narrow, by our tests."], "structure": {"cell": {"a": 6.814, "c": 5.673}, "sites": [["In", "3d", 0.1623, 0.8377, 0], ["Se", "1a", 0, 0, 0.3099], ["F", "1b", "1/3", "2/3", 0.8115], ["F", "3d", 0.4823, 0.5177, 0.1498], ["F", "3d", 0.8566, 0.1434, 0.8036]], "relaxed_in": "r²SCAN+rVV10", "before_relaxation": {"source": "a calculated one from the Alexandria database", "space_group": "P3m1", "cell": {"a": 6.95, "c": 5.686}, "sites": [["In", "3d", 0.1622, 0.8378, 0], ["Se", "1a", 0, 0, 0.3071], ["F", "1b", "1/3", "2/3", 0.8077], ["F", "3d", 0.4819, 0.5181, 0.1509], ["F", "3d", 0.8575, 0.1425, 0.799]]}}, "values": {"formation_energy_eV_per_atom": -2.371, "energy_above_hull_meV_per_atom": 141, "cohesive_energy_eV_per_atom": 3.9, "band_gap_eV": 3.12, "gap_is_direct": false, "least_direct_gap_eV": 3.2, "density_g_per_cm3": 4.05, "volume_Å3_per_atom": 20.74, "magnetic_order": "none", "dimensions_of_bonding": 2, "is_polar": true, "nearest_neighbours_Å": {"In–F": 2.08, "In–Se": 2.6}, "neighbours": {"In": "5 F (2 at 2.08, 2 at 2.13 and 1 at 2.28 Å) and 1 Se at 2.60 Å [InF₅Se octahedron, angles 73 to 101°]", "Se": "3 In at 2.60 Å", "F1": "3 In at 2.28 Å", "F2": "2 In at 2.08 Å (114° apart)", "F3": "2 In at 2.13 Å (102° apart)"}, "shortest_distances_of_other_pairs_Å": {"In–In": 3.32}, "lowest_mixture_of_other_formulas": [{"formula": "InF3", "space_group": "Pnma", "share_of_atoms": 0.849, "formation_energy_eV_per_atom": -2.841, "structure_is_by_analogy": true}, {"formula": "In2Se3", "space_group": "I4_1/amd", "share_of_atoms": 0.151, "formation_energy_eV_per_atom": -0.674, "structure_is_by_analogy": true}], "energy_above_that_mixture_meV_per_atom": 141}, "notes_on_the_results": {"notes": ["Through its 1 Se and 5 F, In shares edges with 4 In.", "The strongest bonds, judged by their lengths, form layers, and the shortest contact between those is Se–F at 3.27 Å.", "The InF₃ in the mixture lies 9 meV per atom below a measured form, which is in space group R-3c (COD 1535574).", "No moments survive from a start with parallel spins.", "The band gap is indirect, from A to Γ. The least direct gap lies at Γ."]}, "run_times": {"relaxation_and_ground_state": ["The learned potential PET-MAD, first guess at the structure, which DFT may not use (11 atoms): 14 s on 4 vCPUs (AMD EPYC).", "r²SCAN+rVV10 single point (11 atoms, 48 k-points, spin-polarised): 11 s on 4 vCPUs (AMD EPYC).", "r²SCAN+rVV10 relaxation (11 atoms, 48 k-points, 7 steps): 20 s on 4 vCPUs (AMD EPYC).", "r²SCAN+rVV10 relaxation (11 atoms, 180 k-points, 2 steps): 7 s on 16 vCPUs (AMD EPYC).", "r²SCAN+rVV10 single point with band energies, 2 runs (11 atoms, 48 k-points): 13 s (bands at 13 k-points) and 19 s (bands at 50 k-points) on 4 vCPUs (AMD EPYC).", "Together these used 7.0 vCPU-minutes."]}}